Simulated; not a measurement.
{"formula": "HfTi5In2", "space_group": "I4/mmm", "property": "Bader charges", "method": {"name": "r²SCAN, with Bader's analysis of the density", "program": "our DFT code", "known_error": "In our tests on over 100 crystals, our DFT code's and VASP's mean charges of an element differed by 0.01 e in the median, and by about 0.3 e at most, in perchlorates, where our DFT code's match a calculation with all the electrons."}, "notes": ["A Bader charge is not an oxidation state: in a salt it's usually smaller, and in an alloy it also counts how the atoms share the space.", "Our own script averages the atoms' charges, and gives any maximum of the density on a bond between two like atoms of a non-metal or metalloid to those atoms.", "Electrons between the atoms, as in an electride, count as an atom's unless the density has a maximum there.", "The values leave out spin–orbit coupling.", "The remaining notes are on the crystal's structure and ground state.", "r²SCAN can give a metal moments that are too large, or that the real one lacks, and can choose the wrong order."], "caution": "The crystal's structure or ground state is in some doubt; see the notes after the results.", "structure": {"cell": {"a": 4.771, "c": 13.3}, "sites": [["Hf", "2a", 0, 0, 0], ["Ti", "2b", 0, 0, 0.5], ["Ti", "8g", 0, 0.5, 0.1208], ["In", "4e", 0, 0, 0.2501]], "relaxed_in": "r²SCAN", "starting_structure": "a calculated one from the Alexandria database"}, "values": {"mean_charges_e": {"Hf": -0.45, "Ti": 0.53, "In": -1.1}, "mean_basin_volumes_Å3": {"Hf": 23.3, "Ti": 15.3, "In": 25.8}}, "ground_state": {"method": "r²SCAN", "program": "our DFT code", "energy_above_hull_meV_per_atom": 79, "magnetic_order": "antiferromagnetic", "kind_of_order_is_decided_in_this_method": false}, "notes_on_the_results": {"notes": ["The remaining notes are on the crystal's structure and ground state.", "The magnetic order is undecided, since the lowest states are too close to rank with confidence."]}, "run_times": {"this_property": ["Our DFT code, r²SCAN single point with Bader charges (32 atoms, 144 k-points, spin-polarised): 6.3 min on 16 vCPUs (Intel Xeon)."]}}